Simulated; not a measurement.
{"formula": "In2GaCrO6", "space_group": "R3", "property": "band gap", "method": {"name": "HSE06, without phonons or spin–orbit coupling", "program": "dft", "known_error": "In our tests on 44 magnetic insulators of 3d metals, HSE06 missed the measured gap, mostly an edge of absorption, by 0.7 eV on average, and was usually too wide."}, "notes": ["The least direct gap is taken within one spin.", "Excitations within a partly filled d shell can absorb light far below this gap.", "HSE06 with spin–orbit coupling isn't set up here for magnets.", "Spin–orbit coupling, which is left out, may change this gap.", "Coordinates of k are in the reciprocal axes of the conventional cell.", "The remaining notes are on the crystal's structure and ground state.", "r²SCAN+U can choose the wrong magnetic order, or give one to a crystal that really has none."], "caution": "The crystal's structure or ground state is in some doubt; see the notes after the results.", "values": {"band_gap_eV": 3.25, "gap_type": "indirect", "valence_top_at": "zone-boundary point k = (0, 0.5, 1)", "conduction_bottom_at": "Γ", "least_direct_gap_eV": 3.66, "least_direct_gap_at": "Γ", "band_gap_with_spin_orbit_eV": null, "sizes_of_the_largest_moments_within_atomic_spheres_μB": {"Cr": 2.47}}, "structure": {"cell": {"a": 5.255, "c": 13.786}, "sites": [["In", "3a", 0, 0, 0], ["In", "3a", 0, 0, 0.4978], ["Ga", "3a", 0, 0, 0.2161], ["Cr", "3a", 0, 0, 0.7119], ["O", "9b", 0.0552, 0.3496, 0.2835], ["O", "9b", 0.0565, 0.7057, 0.784]], "relaxed_in": "r²SCAN+U (U = 1 eV on Cr)", "starting_structure": "a calculated one from the Alexandria database"}, "ground_state": {"method": "r²SCAN+U", "program": "dft", "energy_above_hull_meV_per_atom": 45, "band_gap_eV": 2.07, "magnetic_order": "ferromagnetic", "kind_of_order_is_decided_in_this_method": false}, "notes_on_the_results": {"notes": ["Both edges belong to the majority spin.", "The remaining notes are on the crystal's structure and ground state.", "The magnetic order is undecided, since the lowest states are too close to rank with confidence.", "The gap depends on the order: in r²SCAN+U and on the same k-points, another state, with opposed spins and no net moment, has a gap that is 0.15 eV wider."]}, "run_times": {"this_property": ["HSE06 single point (10 atoms, 4×4×4 k-mesh, spin-polarised): 22 s on 16 vCPUs (AMD EPYC)."]}}